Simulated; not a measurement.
{"formula": "ZrTiCuIn", "space_group": "P4mm", "property": "orbital make-up of the electronic states", "method": {"name": "r²SCAN, with Löwdin's projections of the states", "program": "our DFT code", "known_error": "In our tests on 61 crystals, our DFT code and VASP agreed within 0.05 eV on a centre and 1 point on a share nine times in ten, but another choice of orbitals often changes a share by 10 to 60% of itself, and typically moves a centre by 0.1 eV, or by 0.3 for an early metal's d and 0.7 for a metal's p."}, "notes": ["Our DFT code projects the states on free atoms' orbitals, made orthogonal by Löwdin's method, and our own script averages over energy, so counts and shares are approximate.", "A shell's centre is the mean energy of the middle 80% of its filled states, over all its element's atoms, and its marks are the means around their 10% and 90% points. Its count includes its share of the bonds, so a formally empty shell has one too.", "Energies are from the Fermi level, and states are counted down to −12 eV, or −17 for Zr 4d, Ti 3d, In 5s and In 5p. A shell may have gaps between its marks, so its centre is a mean and needn't be a level. Weight in a distant band can pull a mark far out, and the centre too.", "Densities of states are of both spins, and are converged to about 5%, except beside narrow peaks and in dips. Those at the Fermi level are averaged over about 0.1 eV, so beside a steep edge they take in its tail.", "The rest of the states lies in shells that aren't named, such as most elements' outer s, or in no orbital, as between the atoms. Most metals' empty p shells aren't projected on, so their neighbours' counts and shares take in part of that weight.", "These states are calculated without spin–orbit coupling, which would split In 5p.", "The remaining notes are on the crystal's structure and ground state.", "r²SCAN can give a metal moments that are too large, or that the real one lacks, and can choose the wrong order."], "values": {"filled_shells": {"Zr 4d": {"electrons_per_atom": 3.2, "centre_eV": -1.78, "lower_mark_eV": -4.5, "upper_mark_eV": -0.3}, "Ti 3d": {"electrons_per_atom": 2.9, "centre_eV": -1.71, "lower_mark_eV": -4.3, "upper_mark_eV": -0.4}, "Cu 3d": {"electrons_per_atom": 9.6, "centre_eV": -3.5, "lower_mark_eV": -4.0, "upper_mark_eV": -2.5}, "In 5s": {"electrons_per_atom": 1.1, "centre_eV": -6.28, "lower_mark_eV": -8.7, "upper_mark_eV": -3.0}, "In 5p": {"electrons_per_atom": 2.4, "centre_eV": -2.99, "lower_mark_eV": -6.8, "upper_mark_eV": -1.0}}, "states_at_the_fermi_level_per_eV_per_atom": 0.47, "mean_states_per_eV_per_atom_in_ranges_from_the_fermi_level": {"−1.5 to 0 eV": 0.76, "−0.3 to 0 eV": 0.52, "0 to 0.3 eV": 0.57, "0 to 1.5 eV": 0.98}, "shares_at_the_fermi_level_percent": {"Zr 4d": 44, "Ti 3d": 37, "Cu 3d": 5, "In 5p": 4, "In 5s": 1, "the rest": 10}, "states_at_the_fermi_level_per_eV_per_atom_of_its_element": {"Zr 4d": 0.82, "Ti 3d": 0.69, "Cu 3d": 0.099, "In 5s": 0.01, "In 5p": 0.081}}, "structure": {"cell": {"a": 3.142, "c": 7.375}, "sites": [["Zr", "1a", 0, 0, 0], ["Ti", "1a", 0, 0, 0.4337], ["Cu", "1b", 0.5, 0.5, 0.2425], ["In", "1b", 0.5, 0.5, 0.7042]], "relaxed_in": "r²SCAN", "starting_structure": "a calculated one from the Alexandria database"}, "ground_state": {"method": "r²SCAN", "program": "our DFT code", "energy_above_hull_meV_per_atom": 96, "magnetic_order": "antiferromagnetic"}, "notes_on_the_results": {"notes": ["Within 1.5 eV of the Fermi level the density of states, per eV and atom and averaged over about 0.1 eV, is highest (1.33) at +1.00 eV. Within 1.5 eV of the Fermi level it is lowest (0.45) at −0.05 eV."]}, "run_times": {"this_property": ["Our DFT code, r²SCAN single point with density of states (8 atoms, 363 k-points, 2,205-point k-mesh for the density of states, spin-polarised): 54 s on 16 vCPUs (Intel Xeon)."]}}